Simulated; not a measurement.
{"formula": "C3H9BF3P", "space_group": "P2_1/m", "property": "Bader charges", "method": {"name": "r²SCAN+rVV10, with Bader's analysis of the density", "program": "our DFT code", "known_error": "In our tests on over 100 crystals, our DFT code's and VASP's mean charges of an element differed by 0.01 e in the median, and by about 0.3 e at most, in perchlorates, where our DFT code's match a calculation with all the electrons."}, "notes": ["A Bader charge is not an oxidation state: in a salt it's usually smaller, and in an alloy it also counts how the atoms share the space.", "Our own script averages the atoms' charges, and gives any maximum of the density on a bond between two like atoms of a non-metal or metalloid to those atoms.", "The remaining notes are on the crystal's structure and ground state.", "In a crystal of molecules, the gap in r²SCAN+rVV10 was typically 35 to 45% narrower than by G₀W₀ in our tests."], "structure": {"cell": {"a": 5.693, "b": 8.876, "c": 6.605, "beta": 114.44}, "sites": [["C", "2e", 0.2244, 0.25, 0.4212], ["C", "4f", 0.2618, 0.5878, 0.7409], ["H", "2e", 0.2278, 0.25, 0.5875], ["H", "4f", 0.1773, 0.4856, 0.7735], ["H", "4f", 0.2428, 0.5881, 0.5696], ["H", "4f", 0.3239, 0.1501, 0.401], ["H", "4f", 0.4657, 0.5921, 0.8536], ["B", "2e", 0.8937, 0.25, 0.9035], ["P", "2e", 0.898, 0.25, 0.2117], ["F", "2e", 0.1502, 0.25, 0.9278], ["F", "4f", 0.2322, 0.6204, 0.2079]], "relaxed_in": "r²SCAN+rVV10", "starting_structure": "a measured one from the Crystallography Open Database"}, "values": {"mean_charges_e": {"C": -0.73, "H": 0.08, "B": 2.23, "P": 1.82, "F": -0.87}, "mean_basin_volumes_Å3": {"C": 12.4, "H": 5.9, "B": 1.9, "P": 10.7, "F": 16.3}}, "ground_state": {"method": "r²SCAN+rVV10", "program": "our DFT code", "energy_above_hull_meV_per_atom": 0, "magnetic_order": "none"}, "notes_on_the_results": {"notes": ["The remaining notes are on the crystal's structure and ground state.", "Its volume ends 7% smaller than in the measured structure from which it began. The calculation leaves out thermal and zero-point expansion."]}, "run_times": {"this_property": ["Our DFT code, r²SCAN+rVV10 single point with Bader charges (34 atoms, 144 k-points): 20 s on 16 vCPUs (Intel Xeon)."]}}